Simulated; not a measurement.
{"formula": "C32H22F10N2O6", "space_group": "P-1", "property": "refractive index and optical absorption", "method": {"name": "r²SCAN+rVV10 by independent particles, moved to HSE06's gap, without excitons, local fields, phonons or spin–orbit coupling", "program": "dft", "known_error": "In our tests on three crystals of molecules or rare-gas atoms the refractive index was 6 to 9% too high, partly because their relaxed cells are denser than the measured ones."}, "notes": ["Local fields, which are strong in a molecule or a molecular ion, would lower the index most along its bonds, and can halve the birefringence, though they hardly changed a carbonate's.", "The onsets rest on HSE06's gap, which is too narrow in such crystals, and leave out excitons, which lower a real edge and so take back much of that error, or reverse it. In our two tests, that gap lay 0.3 and 0.4 eV above the measured edge of absorption.", "Coordinates of k are in the reciprocal axes of the conventional cell.", "The remaining notes are on the crystal's structure and ground state.", "In a crystal of molecules, the gap in r²SCAN+rVV10 was typically 35 to 45% narrower than by G₀W₀ in our tests."], "values": {"refractive_index_at_long_wavelengths": 1.74, "electronic_permittivity": 3.04, "refractive_index_at_589_nm": 1.8, "refractive_index_at_589_nm_by_polarisation": {"at 19° from a": 1.48, "at 32° from c": 1.89, "at 39° from b": 2.0}, "birefringence_at_long_wavelengths": 0.426, "birefringence_at_589_nm": 0.512, "abbe_number": 15, "onset_of_direct_absorption_at_1_per_μm_eV": 3.57, "onset_above_band_gap_eV": 0.04, "onset_of_direct_absorption_at_10_per_μm_eV": 3.57, "direct_absorption_at_589_nm_per_μm": 0, "efficiency_of_an_ideal_solar_cell_0.5_μm_thick_by_direct_absorption_percent": 0.9}, "structure": {"cell": {"a": 6.754, "b": 8.223, "c": 13.273, "alpha": 91.39, "beta": 106.18, "gamma": 90.93}, "sites": [["C", "2i", 0.0173, 0.0225, 0.058], ["C", "2i", 0.1556, 0.247, 0.1858], ["C", "2i", 0.1639, 0.1621, 0.2767], ["C", "2i", 0.2057, 0.4133, 0.1925], ["C", "2i", 0.2201, 0.2439, 0.374], ["C", "2i", 0.2364, 0.1508, 0.4716], ["C", "2i", 0.2378, 0.4296, 0.8673], ["C", "2i", 0.2594, 0.4963, 0.2893], ["C", "2i", 0.2653, 0.4104, 0.3795], ["C", "2i", 0.2574, 0.5908, 0.71], ["C", "2i", 0.2859, 0.5798, 0.8182], ["C", "2i", 0.3129, 0.6747, 0.296], ["C", "2i", 0.2942, 0.7344, 0.6652], ["C", "2i", 0.3547, 0.7216, 0.8796], ["C", "2i", 0.3646, 0.8714, 0.7282], ["C", "2i", 0.3961, 0.8647, 0.8357], ["H", "2i", 0.1226, 0.2407, 0.0254], ["H", "2i", 0.1276, 0.0334, 0.272], ["H", "2i", 0.1474, 0.0365, 0.4544], ["H", "2i", 0.184, 0.2215, 0.5295], ["H", "2i", 0.1988, 0.4778, 0.1215], ["H", "2i", 0.1786, 0.207, 0.8428], ["H", "2i", 0.2481, 0.7323, 0.2212], ["H", "2i", 0.2567, 0.7367, 0.356], ["H", "2i", 0.3041, 0.4747, 0.4552], ["H", "2i", 0.3969, 0.1208, 0.5085], ["H", "2i", 0.48, 0.6947, 0.317], ["O", "2i", 0.0287, 0.0744, 0.8822], ["O", "2i", 0.207, 0.4294, 0.9535], ["O", "2i", 0.2301, 0.2968, 0.808], ["N", "2i", 0.1005, 0.1719, 0.085], ["F", "2i", 0.1888, 0.4654, 0.6436], ["F", "2i", 0.2607, 0.7415, 0.5616], ["F", "2i", 0.3851, 0.7245, 0.9829], ["F", "2i", 0.4016, 0.0092, 0.6864], ["F", "2i", 0.4688, 0.9965, 0.8954]], "relaxed_in": "r²SCAN+rVV10", "starting_structure": "a measured one from the Crystallography Open Database"}, "ground_state": {"method": "r²SCAN+rVV10", "program": "dft", "energy_above_hull_meV_per_atom": 299, "magnetic_order": "none"}, "notes_on_the_results": {"notes": ["Every transition is moved up by 0.74 eV, which makes the least direct gap 3.57 eV, as in HSE06. The band gap in HSE06 is 3.54 eV, and without phonons nothing is absorbed between the two.", "The transition across r²SCAN+rVV10's least direct gap, at a point near k = (0.02, 0.24, 0.25), is weak: its Kane energy 2|p|²/m is 0.88 eV, as a mean over polarisations. The first transition at that point whose mean Kane energy is 1 eV or more lies 1.75 eV higher. But absorption is strong just above that gap, so the transition across the least direct gap doesn't describe the edge.", "Some polarisation reaches 1 per μm at 3.57 eV, and each has done so by 4.05 eV. But they don't all reach it at once until 4.33 eV.", "Up to 11 eV, the mean ε₂, smoothed by 0.1 eV, has 7 peaks, of which the lowest in energy and the most prominent are 2.7 at 3.7 eV, 1.3 at 4.4 eV, 4.2 at 5.9 eV and 3.4 at 6.4 eV.", "The remaining notes are on the crystal's structure and ground state.", "Its volume ends 6% smaller than in the measured structure from which it began. The calculation leaves out thermal and zero-point expansion."]}, "run_times": {"this_property": ["HSE06 single point with band energies (72 atoms, 12 k-points, bands at 7 k-points): 24 s on 32 vCPUs (AMD EPYC).", "r²SCAN+rVV10 single point with independent-particle optics (72 atoms, 24 k-points, 305 bands, k·p interpolation between the k-points): 1.8 min on 16 vCPUs (Intel Xeon).", "r²SCAN+rVV10 single point with independent-particle optics (72 atoms, 24 k-points, 1 k-point for the optics, 100 empty bands): 29 s on 16 vCPUs (AMD EPYC).", "Together these used 49 vCPU-minutes."]}}